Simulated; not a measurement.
{"formula": "CdSO4·H2O", "space_group": "P2_1/c", "property": "electronic permittivity and Born charges", "method": {"name": "HSE06 perturbation theory, with the ions held, on the structure from r²SCAN", "program": "dft", "known_error": "In our tests of HSE06 on 19 crystals without moments, the electronic permittivity was typically 2% from the measured one, and at worst 35% too low, but no tested crystal was molecular or hydrogen-bonded."}, "notes": ["The indices and the reflectance, at normal incidence, hold well below the gap and above the vibrations, and the polarisability is by Clausius and Mossotti's relation. A single permittivity is a mean over directions, and the single index and the reflectance follow from the mean electronic permittivity. The principal indices are listed lowest first, and the birefringence is their spread.", "Tensors have x along a and y in the plane of a and b, and a Born tensor is that of the atom at its site's listed position, with a row for each direction of the field. An element's sites are numbered in the structure's order.", "The structure's stability wasn't tested in HSE06.", "The remaining notes are on the crystal's structure and ground state.", "The gap in r²SCAN is typically 20 to 30% too narrow, by our tests."], "structure": {"cell": {"a": 7.646, "b": 7.438, "c": 8.168, "beta": 122.5}, "sites": [["Cd", "4e", 0.2162, 0.2389, 0.4547], ["H", "4e", 0.2071, 0.5199, 0.6908], ["H", "4e", 0.4267, 0.0696, 0.3003], ["S", "4e", 0.2562, 0.6185, 0.2425], ["O", "4e", 0.1135, 0.7356, 0.6148], ["O", "4e", 0.1328, -0.0001, 0.7885], ["O", "4e", 0.2771, 0.098, 0.235], ["O", "4e", 0.3302, 0.5142, 0.1349], ["O", "4e", 0.4351, 0.6979, 0.4161]], "relaxed_in": "r²SCAN", "starting_structure": "a calculated one from the Materials Project"}, "values": {"electronic_permittivity": 2.6, "refractive_index": 1.61, "principal_refractive_indices": [1.575, 1.621, 1.636], "birefringence": 0.061, "reflectance_below_the_gap": 0.055, "electronic_polarisability_Å3_per_formula_unit": 8.12, "electronic_permittivity_tensor": [[2.65, 0, 0.07], [0, 2.63, 0], [0.07, 0, 2.51]], "born_charges_e": [{"site": "Cd", "mean": 2.53, "tensor": [[2.6, 0.23, -0.06], [0.22, 2.52, -0.1], [0.24, -0.12, 2.48]]}, {"site": "H1", "mean": 0.68, "tensor": [[0.43, -0.22, 0.05], [-0.31, 1.22, -0.28], [0.05, -0.12, 0.38]]}, {"site": "H2", "mean": 0.67, "tensor": [[1.25, -0.13, 0.32], [-0.13, 0.34, -0.04], [0.16, 0.03, 0.41]]}, {"site": "S", "mean": 3.62, "tensor": [[3.71, -0.32, 0.47], [-0.1, 3.68, 0.05], [-0.27, -0.04, 3.47]]}, {"site": "O1", "mean": -1.62, "tensor": [[-1.55, -0.37, -0.55], [-0.34, -2.0, -0.46], [-0.43, -0.44, -1.31]]}, {"site": "O2", "mean": -1.52, "tensor": [[-1.69, 0.55, 0.15], [0.63, -1.74, -0.39], [0.25, -0.43, -1.13]]}, {"site": "O3", "mean": -1.27, "tensor": [[-1.38, -0.02, 0.01], [-0.08, -1.26, -0.1], [0.13, -0.05, -1.18]]}, {"site": "O4", "mean": -1.61, "tensor": [[-1.91, 0.47, 0.32], [0.46, -1.57, -0.58], [0.42, -0.56, -1.34]]}, {"site": "O5", "mean": -1.47, "tensor": [[-1.46, -0.27, -0.72], [-0.27, -1.18, -0.48], [-0.55, -0.42, -1.78]]}]}, "measured": ["Measured: refractive index 1.582 (powder, at 589 nm, least principal value, grain immersion in white light).", "Measured: refractive index 1.642 (powder, at 589 nm, greatest principal value, grain immersion in white light)."], "ground_state": {"method": "r²SCAN", "program": "dft", "energy_above_hull_meV_per_atom": 0, "magnetic_order": "none"}, "run_times": {"this_property": ["HSE06 single point (36 atoms, 8 k-points): 46 s on 16 vCPUs (Intel Xeon).", "HSE06 DFPT permittivity and Born charges with their ground state (36 atoms, 8 k-points, further k-points of its own for the field's response): 81 s on 16 vCPUs (AMD EPYC).", "Together these used 34 vCPU-minutes."]}}